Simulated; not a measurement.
{"material": "amorphous La₀.₈Sc₀.₂O₁.₅ on GaN", "family": "amorphous insulators on GaN and silicon carbide", "design": {"channel": "GaN", "host": "La", "guest": "Sc", "share": 0.2, "nitrogen": 0}, "what": "one cell of amorphous La₀.₈Sc₀.₂O₁.₅", "formula": "La32Sc8O60", "method": "Quenched from the melt with the learned potential PET-MAD, which also gave the vibrations, and relaxed with its cell in r²SCAN (our DFT code). The gap with vibrations is from one snapshot, so its difference from the gap at rest is noisy. A gap is at Γ. It passes over one filled level for every 20 anions, and up to as many empty ones that are spread over fewer than ten atoms. The optical permittivity is from r²SCAN in VASP.", "check_against_measurements": {"summary": "Barriers for holes were compared with 18 photoemission values from three groups, mostly of simple oxides on GaN. A change of insulator within one group's values was 0.63 eV off, against 1.03 eV for predicting no change, but among the metal oxides alone it was hardly better than predicting no change. Barriers for electrons failed the same check (1.6 eV off, no better than no change), and oxynitrides, the interface's own dipole and the other properties are unchecked.", "properties": {"barrier for holes": {"bar": "missed, with an error in a change of 0.63 eV, where 0.5 was allowed and predicting no change gives 1.03", "least_change_taken_as_resolved": "0.65 eV"}}, "failed": {"barrier for electrons": "an error in a change of 1.63 eV, against a bar of 0.50 and 1.60 for predicting no change"}}, "known_limit": "Against 12 measured cases on GaN and SiC, ten of this method's conduction edges were within about 0.8 eV, as often high as low. MgO's was about 3 eV too low, and that of an oxide of Al and Ti 1.5 eV too high. So a change in the barrier for electrons between insulators was no better than predicting none.", "caveats": ["By our own rule, a cell is partly crystallised if its cations' strongest Bragg peak is over half a perfect crystal's. Glassy ones have 0.15 to 0.4 of it, and some lie between.", "The hybrid's gaps of these glasses can miss those of real films by about 2 eV either way. Silica's is 9.9 eV against a measured 8.9 (Afanas'ev and Stesmans, 2000), and MgO's barriers on GaN are 2.3 eV for holes and 0.1 for electrons, against a measured 1.2 and 2.8 (Supardan and colleagues, 2019)."], "quench_ps": 13.8, "partly_crystallised": false, "density_g_cm3": 5.807, "optical_permittivity_zz": 4.23, "gap_ev": {"r2scan": 4.135, "hse06": 5.182, "dielectric_dependent_pbe0": 5.797, "dielectric_dependent_pbe0_with_vibrations": 5.436}, "cations": {"La": {"anions_around": 6.5, "median_bond_angstrom": 2.461}, "Sc": {"anions_around": 5.5, "median_bond_angstrom": 2.084}}, "largest_force_left_ev_angstrom": 0.028, "structure_from_learned_potential": {"lattice_angstrom": [[11.776, 0.0, 0.0], [0.0, 11.776, 0.0], [0.0, 0.0, 11.776]], "sites_fractional": [["Sc", 0.606, 0.7003, 0.2192], ["Sc", 0.0003, 0.2674, 0.5636], ["O", 0.6035, 0.3547, 0.627], ["La", 0.5796, 0.5403, 0.9805], ["La", 0.8913, 0.4961, 0.1823], ["O", 0.4495, 0.9988, 0.1188], ["La", 0.3335, 0.7583, 0.9623], ["La", 0.4402, 0.4389, 0.5032], ["O", 0.8309, 0.145, 0.8984], ["O", 0.7075, 0.8913, 0.8439], ["La", 0.1239, 0.2631, 0.1863], ["O", 0.9973, 0.098, 0.2428], ["Sc", 0.6143, 0.428, 0.2537], ["La", 0.8001, 0.9135, 0.2437], ["O", 0.2576, 0.5579, 0.5691], ["O", 0.6497, 0.0904, 0.6416], ["O", 0.6929, 0.7916, 0.5722], ["Sc", 0.8713, 0.4562, 0.4489], ["O", 0.9522, 0.5848, 0.3605], ["O", 0.9529, 0.9459, 0.5968], ["La", 0.5917, 0.9409, 0.4797], ["La", 0.5078, 0.1793, 0.2029], ["Sc", 0.3502, 0.9557, 0.7072], ["O", 0.1573, 0.399, 0.8133], ["O", 0.7194, 0.7516, 0.3438], ["O", 0.4703, 0.0607, 0.3653], ["O", 0.7407, 0.0613, 0.3775], ["O", 0.7678, 0.4115, 0.3261], ["La", 0.7415, 0.4796, 0.7332], ["O", 0.3739, 0.1078, 0.6413], ["La", 0.1395, 0.495, 0.3925], ["O", 0.2175, 0.664, 0.086], ["La", 0.8826, 0.7515, 0.499], ["O", 0.0183, 0.4345, 0.5492], ["La", 0.5128, 0.2263, 0.758], ["La", 0.8368, 0.7622, 0.9557], ["La", 0.3463, 0.5013, 0.7762], ["Sc", 0.3972, 0.3284, 0.9984], ["O", 0.8466, 0.2796, 0.5031], ["La", 0.3381, 0.7324, 0.5106], ["O", 0.2328, 0.8658, 0.6107], ["O", 0.3257, 0.2209, 0.1228], ["La", 0.2832, 0.0611, 0.995], ["La", 0.3593, 0.9051, 0.2622], ["La", 0.3388, 0.5445, 0.1927], ["La", 0.3248, 0.1721, 0.4566], ["O", 0.2174, 0.9004, 0.1051], ["O", 0.7049, 0.6334, 0.849], ["O", 0.5065, 0.6167, 0.5869], ["O", 0.533, 0.3094, 0.3702], ["O", 0.3594, 0.3351, 0.652], ["O", 0.3149, 0.4747, 0.9897], ["O", 0.5653, 0.174, 0.9752], ["O", 0.5428, 0.5634, 0.3418], ["O", 0.2391, 0.6806, 0.3325], ["O", 0.4886, 0.4079, 0.1296], ["O", 0.9269, 0.4833, 0.7991], ["La", 0.0555, 0.0102, 0.4253], ["La", 0.6655, 0.2224, 0.496], ["O", 0.4946, 0.4002, 0.8642], ["O", 0.998, 0.3456, 0.3307], ["La", 0.8416, 0.2178, 0.2717], ["O", 0.9804, 0.7096, 0.6595], ["O", 0.1373, 0.4608, 0.1746], ["O", 0.1967, 0.6631, 0.8371], ["O", 0.7406, 0.3694, 0.9044], ["Sc", 0.7207, 0.2339, 0.0082], ["Sc", 0.629, 0.656, 0.4715], ["O", 0.9721, 0.8513, 0.3483], ["O", 0.7623, 0.0683, 0.1085], ["O", 0.9419, 0.9162, 0.8684], ["O", 0.2364, 0.0181, 0.3634], ["O", 0.6836, 0.8136, 0.1029], ["O", 0.138, 0.1757, 0.5284], ["O", 0.4925, 0.7969, 0.3717], ["O", 0.4641, 0.8665, 0.6135], ["O", 0.4581, 0.6493, 0.855], ["O", 0.4654, 0.6793, 0.1113], ["La", 0.0803, 0.551, 0.6948], ["La", 0.1224, 0.5306, 0.9825], ["O", 0.7669, 0.563, 0.5353], ["O", 0.2886, 0.3669, 0.3749], ["O", 0.9872, 0.2078, 0.7185], ["O", 0.6904, 0.5607, 0.1519], ["La", 0.6024, 0.9713, 0.9917], ["O", 0.1073, 0.1762, 0.9979], ["La", 0.2062, 0.2103, 0.7405], ["La", 0.8226, 0.0285, 0.7359], ["La", 0.0808, 0.8635, 0.7351], ["La", 0.9565, 0.0454, 0.0274], ["O", 0.2127, 0.0092, 0.808], ["O", 0.678, 0.2812, 0.1682], ["O", 0.9204, 0.3118, 0.0936], ["O", 0.437, 0.9125, 0.8606], ["La", 0.083, 0.766, 0.19], ["O", 0.9312, 0.8657, 0.1045], ["O", 0.347, 0.2139, 0.8769], ["La", 0.9533, 0.3096, 0.8865], ["La", 0.5797, 0.7691, 0.7445], ["O", 0.966, 0.6347, 0.0618]]}, "structure_after_r2scan": {"lattice_angstrom": [[11.985, -0.036, -0.222], [-0.036, 11.823, 0.056], [-0.222, 0.056, 11.638]], "sites_fractional": [["Sc", 0.6199, 0.6909, 0.1993], ["Sc", 0.9881, 0.2686, 0.566], ["O", 0.6033, 0.3611, 0.6243], ["La", 0.5895, 0.5272, 0.9681], ["La", 0.8972, 0.4902, 0.1702], ["O", 0.4629, 0.9819, 0.1334], ["La", 0.3364, 0.7449, 0.9696], ["La", 0.4617, 0.4458, 0.5029], ["O", 0.8251, 0.1442, 0.8874], ["O", 0.7039, 0.8933, 0.84], ["La", 0.154, 0.2341, 0.1809], ["O", 0.0009, 0.1045, 0.225], ["Sc", 0.6301, 0.4236, 0.2538], ["La", 0.7962, 0.9145, 0.2363], ["O", 0.2576, 0.5622, 0.5767], ["O", 0.6559, 0.1056, 0.6335], ["O", 0.6881, 0.8149, 0.5688], ["Sc", 0.8707, 0.4854, 0.4567], ["O", 0.9571, 0.5844, 0.3441], ["O", 0.9508, 0.9411, 0.5973], ["La", 0.5752, 0.9674, 0.4946], ["La", 0.5336, 0.1607, 0.2203], ["Sc", 0.3459, 0.9591, 0.7103], ["O", 0.1512, 0.3924, 0.8091], ["O", 0.7114, 0.7618, 0.332], ["O", 0.4469, 0.0681, 0.3761], ["O", 0.6922, 0.0774, 0.3459], ["O", 0.7936, 0.3956, 0.3343], ["La", 0.7444, 0.4849, 0.7165], ["O", 0.3776, 0.108, 0.6425], ["La", 0.1504, 0.5158, 0.3866], ["O", 0.2229, 0.6461, 0.0993], ["La", 0.8748, 0.7721, 0.4992], ["O", 0.0321, 0.4321, 0.5164], ["La", 0.513, 0.2306, 0.7526], ["La", 0.838, 0.7613, 0.9518], ["La", 0.337, 0.4929, 0.7744], ["Sc", 0.4056, 0.3126, 0.0051], ["O", 0.8407, 0.3636, 0.5893], ["La", 0.3341, 0.7375, 0.5206], ["O", 0.229, 0.88, 0.6034], ["O", 0.3447, 0.2024, 0.1287], ["La", 0.2983, 0.0471, 0.9935], ["La", 0.3472, 0.9208, 0.2753], ["La", 0.362, 0.5278, 0.1946], ["La", 0.3192, 0.1943, 0.4623], ["O", 0.2233, 0.8906, 0.1072], ["O", 0.7053, 0.6362, 0.8466], ["O", 0.513, 0.6248, 0.5826], ["O", 0.5587, 0.3153, 0.3731], ["O", 0.3652, 0.3376, 0.6436], ["O", 0.2995, 0.4405, 0.0151], ["O", 0.5675, 0.1692, 0.9692], ["O", 0.5538, 0.5673, 0.331], ["O", 0.2267, 0.7049, 0.3451], ["O", 0.5003, 0.4081, 0.1289], ["O", 0.9304, 0.4949, 0.8075], ["La", 0.0506, 0.0303, 0.4271], ["La", 0.7047, 0.2442, 0.5005], ["O", 0.4824, 0.3954, 0.8686], ["O", 0.9067, 0.1742, 0.4531], ["La", 0.8399, 0.2029, 0.2545], ["O", 0.995, 0.7057, 0.6374], ["O", 0.0972, 0.4289, 0.1954], ["O", 0.1953, 0.6481, 0.8422], ["O", 0.7283, 0.3692, 0.8886], ["Sc", 0.7225, 0.234, 0.9987], ["Sc", 0.6156, 0.6869, 0.4593], ["O", 0.9654, 0.8658, 0.3468], ["O", 0.763, 0.0695, 0.101], ["O", 0.9425, 0.9098, 0.8595], ["O", 0.2182, 0.0728, 0.3355], ["O", 0.6915, 0.8084, 0.0903], ["O", 0.1408, 0.1932, 0.5378], ["O", 0.4816, 0.8059, 0.3933], ["O", 0.4589, 0.8705, 0.6275], ["O", 0.4537, 0.6404, 0.8514], ["O", 0.4754, 0.6656, 0.1023], ["La", 0.0753, 0.5424, 0.6877], ["La", 0.1236, 0.5218, 0.9879], ["O", 0.7631, 0.5915, 0.5238], ["O", 0.3083, 0.3954, 0.3633], ["O", 0.9921, 0.197, 0.7221], ["O", 0.7032, 0.5542, 0.1466], ["La", 0.5999, 0.9692, 0.9869], ["O", 0.1203, 0.1626, 0.0016], ["La", 0.2002, 0.2043, 0.7455], ["La", 0.8204, 0.0221, 0.7301], ["La", 0.0814, 0.8612, 0.73], ["La", 0.9594, 0.0467, 0.0184], ["O", 0.2106, 0.004, 0.8091], ["O", 0.6819, 0.2861, 0.1603], ["O", 0.9023, 0.3006, 0.0749], ["O", 0.4276, 0.9116, 0.8738], ["La", 0.0822, 0.7665, 0.1914], ["O", 0.9299, 0.8698, 0.1013], ["O", 0.3493, 0.2055, 0.8778], ["La", 0.9423, 0.3111, 0.8729], ["La", 0.5786, 0.7634, 0.7436], ["O", 0.9731, 0.636, 0.0625]]}, "run_times": ["r²SCAN and HSE06 on the channel's crystal in our DFT code (4 atoms): 11 s on 16 vCPUs (Intel Xeon).", "melt, quench and vibrations of the glass with PET-MAD, 6 runs (100 atoms): 1,864 to 2,225 s each on 4 vCPUs (AMD EPYC).", "r²SCAN relaxation of the glass in our DFT code, 6 runs (100 atoms): 293 to 573 s each on 16 vCPUs (AMD EPYC, Intel Xeon).", "levels of the glass in our DFT code, once with HSE06 and twice with dielectric-dependent PBE0, 6 runs (100 atoms): 297 to 589 s each on 16 vCPUs (AMD EPYC, Intel Xeon).", "melt and quench of the insulator on the channel with PET-MAD, 10 runs (277 atoms): 613 to 1,543 s each on 16 vCPUs (AMD EPYC, Intel Xeon).", "r²SCAN relaxation of the stack in our DFT code, 10 runs (367 atoms): 450 to 1,700 s each on 16 vCPUs (AMD EPYC, Intel Xeon)."]}